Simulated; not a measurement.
{"formula": "BaCoPdSb2", "space_group": "P4/nmm", "property": "relaxed structure and formation energy", "method": {"name": "r²SCAN", "program": "dft", "known_error": "On magnetic metals in our tests, it missed measured formation enthalpies by 0.08 eV per atom and volumes by 2% on average. Its competing phases and elements may have used any of our builds. Put on one zero, their energies agreed within 0.13 meV per atom in nine of ten, but about one magnetic run in fifty ended in another state."}, "notes": ["A learned potential took the relaxation's first steps, and DFT finished it. No distortion of lower symmetry was looked for, except any that an order of spins or orbitals brings, so the crystal may be unstable against one.", "The values with spin–orbit coupling rest on a further run, with no atom moved and the spins started along c. All the others leave it out.", "The hull is built from a list of measured and predicted phases of these elements, in the same method. Most of those were relaxed by a learned potential and then loosely by DFT, which in a few left the potential's cell as it was.", "In our tests the cohesive energies of 22 transition metals missed by 0.4 eV per atom on average, and a compound carries its elements' errors in proportion.", "The states at the Fermi level are averaged over about 0.1 eV.", "A label such as Sb1 counts that element's sites, in the structure's order.", "Our list of phases has no other structure of this formula, so none was compared.", "r²SCAN puts the magnetic metals Cr, Fe and Co too low in energy beside many of their compounds, so one that has been made can seem unstable, most of all where that element is among its competing phases. In our tests, the formation energies of CoSb, Co₂P, Zr₂Co, HfCo₂, FeGe, FeSi and Cr₃Si lay about 0.1 to 0.2 eV per atom above measured ones, but those of Pt's alloys with Cr or Fe (CrPt₃, FePt, FePt₃ and Fe₃Pt) lay about as far below.", "r²SCAN can give a metal moments that are too large, or that the real one lacks, and can choose the wrong order."], "caution": "Some of these results are doubtful; see the notes after them.", "values": {"formation_energy_eV_per_atom": -0.601, "energy_above_hull_meV_per_atom": 124, "cohesive_energy_eV_per_atom": 3.79, "band_gap_eV": 0.0, "states_at_fermi_level_per_eV_per_atom": 0.44, "unenhanced_sommerfeld_coefficient_mJ_per_K2_per_mol_of_atoms": 1.03, "density_g_per_cm3": 7.53, "volume_Å3_per_atom": 24.08, "magnetic_order": "antiferromagnetic", "kind_of_order_is_decided_in_this_method": true, "net_moment_μB_per_formula_unit": 0.0, "formation_energy_with_spin_orbit_eV_per_atom": -0.598, "band_gap_with_spin_orbit_eV": 0.0, "states_at_fermi_level_with_spin_orbit_per_eV_per_atom": 0.43, "dimensions_of_bonding": 3, "is_polar": false, "nearest_neighbours_Å": {"Co–Sb": 2.68, "Pd–Sb": 2.71, "Ba–Co": 3.54}, "neighbours": {"Ba": "4 Co at 3.54 Å, 8 Sb (4 at 3.58 and 4 at 3.67 Å) and 4 Pd at 3.62 Å [1 more Sb at 3.95 Å]", "Co": "4 Sb at 2.68 Å, 4 Co at 3.32 Å and 4 Ba at 3.54 Å", "Pd": "5 Sb (4 at 2.71 and 1 at 2.80 Å) and 4 Ba at 3.62 Å", "Sb1": "4 Pd at 2.71 Å, 4 Sb at 3.32 Å and 4 Ba at 3.67 Å", "Sb2": "4 Co at 2.68 Å, 1 Pd at 2.80 Å and 4 Ba at 3.58 Å [1 more Ba at 3.95 Å]"}, "lowest_mixture_of_other_formulas": [{"formula": "BaPdSb2", "space_group": "Cmcm", "share_of_atoms": 0.8, "formation_energy_eV_per_atom": -0.907, "structure_is_from": "the Materials Project"}, {"formula": "Co", "share_of_atoms": 0.2}], "energy_above_that_mixture_meV_per_atom": 124}, "structure": {"origin_choice": 2, "cell": {"a": 4.695, "c": 10.926}, "sites": [["Ba", "2c", 0.25, 0.25, 0.2424], ["Co", "2a", 0.75, 0.25, 0], ["Pd", "2c", 0.25, 0.25, 0.6247], ["Sb", "2b", 0.75, 0.25, 0.5], ["Sb", "2c", 0.25, 0.25, 0.8813]], "relaxed_in": "r²SCAN", "before_relaxation": {"source": "a calculated one from the Open Quantum Materials Database", "space_group": "P4/nmm", "origin_choice": 2, "cell": {"a": 4.648, "c": 10.945}, "sites": [["Ba", "2c", 0.25, 0.25, 0.2404], ["Co", "2a", 0.75, 0.25, 0], ["Pd", "2c", 0.25, 0.25, 0.6346], ["Sb", "2b", 0.75, 0.25, 0.5], ["Sb", "2c", 0.25, 0.25, 0.8894]]}}, "notes_on_the_results": {"notes": ["The formation energy is relative to bcc Ba, ferromagnetic fcc Co (lower in r²SCAN than its usual form), fcc Pd (ferromagnetic in r²SCAN, unlike the real metal; the moments lower that metal by about 10 meV per Pd atom) and rhombohedral Sb.", "In its magnetic order, a distortion strains the crystal by up to 0.4% and shifts atoms by up to 0.10 Å, which is averaged out in the structure that is given."]}, "run_times": {"relaxation_and_ground_state": ["The learned potential PET-OMat, first guess at the structure, which DFT may not use (10 atoms): 11 s on 4 vCPUs (AMD EPYC).", "r²SCAN single point, 7 runs (10 atoms): from 16 s (196 k-points, light settings) to 64 s (256 k-points, spin-polarised, light settings) on 4 vCPUs (Intel Xeon), summing to 5.5 min.", "r²SCAN single point, 13 runs (spin-polarised): from 12 s (10 atoms, 384 k-points) to 2.8 min (20 atoms, 192 k-points) on 16 vCPUs (Intel Xeon), summing to 15 min.", "r²SCAN relaxation, 7 runs (spin-polarised): from 30 s (10 atoms, 192 k-points, 7 steps) to 3.2 min (20 atoms, 192 k-points, 6 steps) on 16 vCPUs (Intel Xeon), summing to 11 min.", "r²SCAN single point (20 atoms, 98 k-points, spin-polarised, light settings): 34 s on 16 vCPUs (Intel Xeon).", "r²SCAN single point with band energies (20 atoms, 192 k-points, bands at 148 k-points, spin-polarised): 4.0 min on 16 vCPUs (Intel Xeon).", "r²SCAN single point with density of states (20 atoms, 48 k-points, 384-point k-mesh for the density of states, spin-polarised): 1.9 min on 16 vCPUs (Intel Xeon).", "r²SCAN+SOC single point with density of states (20 atoms, 48 k-points, 384-point k-mesh for the density of states): 5.4 min on 16 vCPUs (Intel Xeon).", "Together these used 10 vCPU-hours."]}}